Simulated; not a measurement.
{"step": "Ru(acac)3* → Ru(CH3C(O)CHC(CH2)O)(acac)2* + H*", "covered_by": "H*, 15 in the cell, or 8.9 a nm²", "abbreviations": {"acac": "acetylacetonate, C5H7O2"}, "face": "Ru(10-15)", "about": "Part of a network of reactions for the thermal atomic layer deposition of Ru on itself. The slab was cut from the crystal at rev-vdW-DF2's lattice (a = 2.711, c = 4.276 Å), and is 7.2 Å thick, with its lowest 50% of atoms held. It has narrow (0001) terraces, between steps of both close-packed sorts. In rev-vdW-DF2's tests of this slab with Cl, CO and an adatom, a finer k-mesh than the energies' moved an energy of adsorption by up to 0.01 eV (0.6%), a wider cell (where the site was the same) by 0.01 eV (0.6%), and more held layers by 0.13 eV (7.0%), where the percentages are of those energies' mean size.", "method": "Plane-wave PAW DFT in our DFT code. rev-vdW-DF2 made the structures and vibrations, from starts that learned potentials proposed, and r²SCAN+rVV10, optB88-vdW and RPBE are single points on those structures. optB88-vdW is close kin to rev-vdW-DF2, so their agreement shows little. RPBE has no dispersion, so it binds large fragments too weakly, to the slab and to each other. A star marks what is adsorbed. Energies are electronic, with no zero-point energy unless they say so. PET-MAD ran with D3 dispersion. The slab is Ru100, with its lowest 50 atoms held, in a cell of 1.69 nm² by 27.5 Å, with a dipole correction. Its k-mesh is 2×2 shifted for structures and 2×2 shifted for energies, which are extrapolated from a Gaussian smearing of 0.2 eV. Each energy had a search for lower electronic states. rev-vdW-DF2's also tested for a magnet, and the other methods have spin only where it found one. In a bond or a structure the slab's atoms are marked (s) and the layer's (l), and z is from the slab's highest atom under the layer alone. Atoms count as bonded within 1.22 times the sum of their covalent radii plus 0.1 Å, and hollows of different stacking aren't told apart. Wavenumbers are with the slab held still, so by the reduced mass the stretch of a bond to one of its atoms is too low, by up to about half where that atom is much the lighter. The layer is held still too, so the stretch of a heavy atom's bond to one of its light atoms can be several times too low. The layer's copies are spectators, and whatever the equation names is added to them. Every structure has that same count, which stay whole on the slab but are arranged anew, and its energy is taken against the layer alone, as its own search arranged it, which needn't be the lowest way. What is added can squeeze the spectators into the rest of a small cell, which can cost more than on a wide face at this coverage. Only a metal atom that is added, bare or in a complex, may bond to spectators, and not if one of its ligands is their like. Any other bond to one counts as another species, and so as another step. Whether such a layer would form, or last at a process's temperature, isn't tested here. Each reactant and product is at its lowest found, in a cell of its own with the whole layer. But Ru(acac)3* was sought by landing the free molecule, so a lower form may lie behind a barrier. A path may pass through such a form, and the values still count from the given one.", "the_layer_alone_in_rev-vdW-DF2": {"copies_by_their_bonds": {"H to 2 Ru": 10, "H to 3 Ru": 5}}, "search": "The learned potential PET-MAD began 18 scans and 40 guesses with the bonds half made, tried tops in 64 further arrangements of the spectators, and refined the lowest. DFT tried 2 of its lowest paths, and a lower one may exist. Moves between sites, of the spectators too, are taken to be faster than the step.", "known_errors": ["Against 15 barriers of small molecules on Ru, Rh, Ir and NiAl, derived from measurements (three are those of functionals that match molecular beams, one of them RPBE), the mean absolute error was 0.41 eV (46% of the mean size) in rev-vdW-DF2, 0.50 (55%) in r²SCAN+rVV10, 0.35 (39%) in optB88-vdW and 0.16 (18%) in RPBE. On average rev-vdW-DF2 put the 7 from the gas 0.56 eV (77%) too low, the 5 splittings on the surface 0.29 eV (31%) too low and the 3 recombinations 0.28 eV (22%) too high. In rev-vdW-DF2, 29 differences between them of over 0.2 eV (0.87 on average) were 58% off, and 86% had the right sign. So rev-vdW-DF2 missed our pass mark (0.2 eV and 25%, with differences under 50% off and 85% right in sign). RPBE met it. Trends between faces are barely tested. No measured case had a halogen, a precursor or a large ligand, or was on Mo or a silicide.", "In all 26 whole reactions that were checked against tabulated enthalpies (of metal halides, carbonyls and RuO₄), all four methods put the way from the gaseous precursor to the film too far uphill, by a mean 1.6 to 1.9 eV a molecule (47% to 57% of the mean size). Their spread doesn't show this error, and how it's shared among the steps is unknown.", "That check is of clean faces. Among spectators only two values were checked, water's binding among O on Ru and CO's barrier to burning among O on Rh (with 0.44 of a layer, against the measured 0.5), and the mean absolute error was 0.18 eV (20% of the mean size) in rev-vdW-DF2, 0.33 (37%) in r²SCAN+rVV10, 0.18 (21%) in optB88-vdW and 0.27 (30%) in RPBE. These are too few for a pass.", "A lower arrangement may exist. A fragment that is no step's reactant has seldom had such a start.", "Of 161 random states and tops on covered faces, a search twice as long from another seed found one lower by over 0.1 eV for 29 (18%), by 1.12 eV at most, and only a higher one for 25. It found one for 1 of the 2 that had none.", "In 14 random cases with no spin in the narrower cells, VASP's r²SCAN+rVV10 gave the saddles' heights over their two ends within 0.008 eV of this program's on average (1.0% of their mean size), and 0.04 eV at worst."], "outcome": "The top is a saddle that was converged on DFT's forces, with a negative curvature along its mode. DFT relaxations from its two sides gave the structures before and after it. Those could stop at 0.05 eV/Å, so either may be a shelf and no true minimum.", "top_above_the_reactants_eV": {"covered": {"rev-vdW-DF2": 0.18, "r²SCAN+rVV10": 0.12, "optB88-vdW": 0.22, "RPBE": 0.12, "range": "0.10 eV, 62% of their mean size (0.10 eV without RPBE)"}, "clean": {"rev-vdW-DF2": 0.45, "r²SCAN+rVV10": 0.45, "optB88-vdW": 0.56, "RPBE": 0.73}}, "top_above_the_free_molecule_eV": {"covered": {"rev-vdW-DF2": -3.53, "r²SCAN+rVV10": -4.27, "optB88-vdW": -3.27, "RPBE": 1.18, "range": "5.45 eV, 178% of their mean size (1.00 eV without RPBE)", "signs": "differ, but only by RPBE's"}, "clean": {"rev-vdW-DF2": -5.15, "r²SCAN+rVV10": -5.98, "optB88-vdW": -5.07, "RPBE": -0.71}}, "rise_of_the_top_from_the_clean_face_eV": {"rev-vdW-DF2": 1.62, "r²SCAN+rVV10": 1.71, "optB88-vdW": 1.8, "RPBE": 1.9, "range": "0.28 eV, 16% of their mean size (0.18 eV without RPBE)", "signs": "agree"}, "entrance": "PET-MAD pressed the molecule through the layer onto the slab and lifted it off in several ways, and DFT relaxed only the highest point of the lowest one or two, with the height of its centre held and springs that keep its bonds from stretching far, which can raise it. A point whose layer then moved by over 0.8 Å is passed over, so the easiest way in may be lower. It lay 3.2 Å from the slab, and at -0.86 eV against the free molecule in rev-vdW-DF2. So no clear barrier over the gas was seen, but the potential may hide one further in.", "rates": {"about": "By transition-state theory, at kT/h over the highest in free energy of the top and the two sides, with no tunnelling, diffusion or count of equivalent paths. Where two fragments meet, a constant is per site, and is to be multiplied by both coverages. The adsorbate's atoms vibrate harmonically on a rigid slab, with imaginary modes and those under 50 cm⁻¹ raised to that, which understates the entropy of what is loosely bound. They leave out the layer's own vibrations and the entropy of its arrangements. The products apart have no energy here, so no rise to them is counted.", "°C": [200, 300, 400], "forward": {"rev-vdW-DF2_zero_point_change_to_the_top_eV": -0.11, "rev-vdW-DF2_prefactor_over_the_top_at_300_°C_per_s": "3.5e+12", "log10_rate_constant_per_s": {"rev-vdW-DF2": [11.8, 11.9, 12.0], "r²SCAN+rVV10": [12.4, 12.4, 12.5], "optB88-vdW": [11.4, 11.6, 11.8], "RPBE": [12.4, 12.4, 12.5], "range": [1.0, 0.8, 0.7], "range_without_RPBE": [1.0, 0.8, 0.7]}}, "from_the_gas": {"about": "Of an ideal gas that is trapped at every collision, and then either leaves or takes this step, on 15 sites a nm². It assumes a free way to where the path begins, which may be a ready hole in the layer, so the real chance may be orders of magnitude lower.", "collisions_per_site_and_s_at_10_Pa": [4000.0, 3700.0, 3400.0], "log10_chance_per_collision_if_the_way_in_is_free": {"rev-vdW-DF2": [0.0, 0.0, 0.0], "r²SCAN+rVV10": [0.0, 0.0, 0.0], "optB88-vdW": [0.0, 0.0, 0.0], "RPBE": [-22.1, -20.1, -18.7], "range": [22.1, 20.1, 18.7], "range_without_RPBE": [0.0, 0.0, 0.0]}}}, "in_rev-vdW-DF2": {"apart": {"Ru(acac)3*": "Ru to 3 Ru; O to 1 Ru (×5); C to 1 Ru (×5)", "H*": "H to 3 Ru"}, "along_the_path": {"before": {"eV_against_the_top_on_the_structures_mesh": -0.03, "parting_C25–H27_Å": 1.22, "bonded": "Ru to 4 Ru; O to 1 Ru (×5); C to 1 Ru (×6); H to 1 Ru"}, "top": {"eV_against_the_top_on_the_structures_mesh": 0.0, "parting_C25–H27_Å": 1.42, "bonded": "Ru to 4 Ru; O to 1 Ru (×5); C to 1 Ru (×6); H to 1 Ru"}, "after": {"eV_against_the_top_on_the_structures_mesh": -0.37, "parting_C25–H27_Å": 2.34, "bonded": "Ru to 3 Ru; O to 1 Ru (×5); C to 1 Ru (×6); H to 2 Ru"}}, "at_the_top": {"bonds_to_the_slab_Å": {"Ru1–Ru(s)": [2.64, 3.02, 3.11, 3.14], "O15–Ru(s)": [2.17], "C20–Ru(s)": [2.28], "O21–Ru(s)": [2.17], "C22–Ru(s)": [2.23], "C24–Ru(s)": [2.23], "C25–Ru(s)": [2.31], "H27–Ru(s)": [1.77], "O29–Ru(s)": [2.11], "O35–Ru(s)": [2.12], "C36–Ru(s)": [2.17], "C38–Ru(s)": [2.16], "O43–Ru(s)": [2.05]}, "own_bonds_Å": {"C2–C6": 1.51, "Ru1–O7": 2.04, "C6–O7": 1.28, "C6–C8": 1.4, "C8–C10": 1.4, "C10–C11": 1.49, "Ru1–O15": 2.03, "C10–O15": 1.3, "C16–C20": 1.5, "Ru1–O21": 2.03, "C20–O21": 1.38, "C20–C22": 1.42, "C22–C24": 1.45, "C24–C25": 1.45, "Ru1–O29": 2.06, "C24–O29": 1.38, "C30–C34": 1.5, "C34–O35": 1.25, "C34–C36": 1.45, "C36–C38": 1.47, "C38–C39": 1.51, "Ru1–O43": 2.17, "C38–O43": 1.39}, "bader_charge_e": -1.27, "bader_charges_e": {"Ru1": 1.15, "C2": 0.02, "C6": 0.73, "O7": -1.07, "C8": -0.04, "C10": 0.68, "C11": 0.02, "O15": -1.09, "C16": 0.01, "C20": 0.43, "O21": -1.01, "C22": -0.09, "C24": 0.45, "C25": -0.08, "O29": -1.02, "C30": 0.0, "C34": 0.86, "O35": -1.09, "C36": -0.14, "C38": 0.44, "C39": 0.04, "O43": -1.0}, "work_function_eV": {"the_layer_alone": 5.58, "with_it": 3.5}, "wavenumbers_cm-1": "631i 35 41 53 69 95 98 99 107 111 124 128 150 152 169 169 192 197 206 218 220 228 234 236 244 254 265 275 280 285 301 309 335 351 384 394 403 416 440 448 469 479 501 509 515 519 549 561 585 605 608 633 642 672 683 775 776 790 832 849 876 894 900 926 941 953 977 989 994 995 999 1006 1012 1013 1017 1071 1081 1105 1111 1188 1190 1205 1214 1257 1261 1279 1325 1340 1347 1349 1352 1364 1369 1379 1401 1404 1408 1410 1416 1418 1420 1424 1433 1435 1465 1491 1518 1537 1538 2835 2908 2911 2920 2930 2948 2978 2993 3000 3005 3015 3022 3030 3047 3049 3050 3054 3084 3085 3110", "to_the_nearest_spectators_Å": ["H17–H(l) 2.06", "H27–H(l) 2.37", "H12–H(l) 2.41"], "structure_Å": "Ru1 0.00 0.00 1.45; C2 -0.77 -0.50 5.67; H3 -0.64 0.15 6.54; H4 -0.16 -1.41 5.80; H5 -1.82 -0.82 5.61; C6 -0.38 0.18 4.38; O7 -0.46 -0.58 3.35; C8 0.00 1.53 4.39; H9 0.01 2.02 5.36; C10 0.36 2.33 3.30; C11 0.72 3.76 3.50; H12 1.72 3.96 3.08; H13 0.71 4.04 4.56; H14 0.02 4.41 2.94; O15 0.39 1.90 2.08; C16 -3.94 0.41 2.57; H17 -4.33 1.32 2.06; H18 -4.79 -0.22 2.87; H19 -3.42 0.79 3.47; C20 -2.96 -0.33 1.71; O21 -1.96 0.51 1.25; C22 -2.82 -1.73 1.90; H23 -3.54 -2.20 2.57; C24 -1.67 -2.55 1.57; C25 -1.57 -3.90 2.09; H26 -2.31 -4.17 2.85; H27 -1.80 -4.98 1.20; H28 -0.55 -4.22 2.33; O29 -0.53 -1.96 1.06; C30 5.94 -0.33 3.37; H31 5.36 -0.42 4.30; H32 6.47 0.63 3.33; H33 6.68 -1.15 3.38; C34 5.07 -0.50 2.16; O35 5.21 0.34 1.24; C36 4.17 -1.64 2.10; H37 4.53 -2.46 2.74; C38 2.70 -1.59 2.05; C39 1.97 -2.58 2.92; H40 1.88 -2.17 3.95; H41 2.51 -3.54 2.96; H42 0.96 -2.75 2.54; O43 2.08 -0.35 1.97; Ru(s) 0.24 0.61 -1.59; Ru(s) -1.08 -1.69 -0.95; Ru(s) 0.90 2.53 0.07; Ru(s) 2.18 0.12 -0.03; Ru(s) -3.67 -1.46 -0.14; Ru(s) -2.41 0.71 -0.86; Ru(s) -2.32 -3.88 -0.10; Ru(s) 4.73 -0.05 -0.78; Ru(s) 3.46 -2.27 0.15; H(l) -5.96 1.95 0.97; H(l) -3.91 -4.68 0.17; H(l) 1.14 4.30 0.77"}}, "notes": ["In RPBE the reactant lies above the free molecule at this structure, so barriers and rates from that state mean little there."], "run_times": ["a search for a fragment's layers with the learned potential PET-MAD (140 atoms): 1,670 s on 16 vCPUs (AMD EPYC).", "anneals by molecular dynamics, and relaxations with a learned potential, and not DFT (115 atoms): 128 s on one shared H100.", "relaxations with a learned potential, and not DFT (115 atoms): 2 s on one shared H100.", "rev-vdW-DF2 relaxation of a slab in our DFT code, 4 runs (115 atoms): 93 to 295 s each on 16 vCPUs (AMD EPYC, Intel Xeon).", "rev-vdW-DF2 single point on a slab in our DFT code, with a search for lower electronic states, 4 runs (115 to 158 atoms): 50 to 1,141 s each on 16 vCPUs (AMD EPYC, Intel Xeon).", "a search for a fragment's poses with the learned potential PET-MAD (143 atoms): 3,993 s on 16 vCPUs (Intel Xeon).", "a search for a step's saddles with the learned potential PET-MAD, 2 runs (143 to 158 atoms): 1,664 to 2,333 s each on 16 vCPUs (Intel Xeon).", "a search for a fragment's poses among spectators with the learned potential PET-MAD (158 atoms): 2,781 s on 16 vCPUs (Intel Xeon).", "rev-vdW-DF2 search for a saddle and its ends in our DFT code, with the learned potential PET-MAD choosing the steps (158 atoms): 2,228 s on 16 vCPUs (Intel Xeon).", "r²SCAN+rVV10 single point on a slab in our DFT code, with a search for lower electronic states, 2 runs (115 to 158 atoms): 251 to 391 s each on 16 vCPUs (AMD EPYC).", "optB88-vdW single point on a slab in our DFT code, with a search for lower electronic states, 2 runs (115 to 158 atoms): 70 to 168 s each on 16 vCPUs (AMD EPYC, Intel Xeon).", "RPBE single point on a slab in our DFT code, with a search for lower electronic states, 2 runs (115 to 158 atoms): 74 to 91 s each on 16 vCPUs (Intel Xeon).", "rev-vdW-DF2 force constants of an adsorbate by finite differences in our DFT code, 8 runs (158 atoms): 1,464 to 3,997 s each on 16 vCPUs (AMD EPYC, Intel Xeon)."]}